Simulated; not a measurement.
{"formula": "C8H7NdO9", "space_group": "P-1", "property": "electric field gradients and quadrupole couplings", "method": {"name": "r²SCAN+rVV10", "program": "our DFT code", "known_error": "In our tests on 74 crystals, 83 quadrupole couplings of various elements lay typically 10% from the measured ones, and within 25% four times in five, though small ones can be far off."}, "notes": ["The gradients are for atoms at rest. Vzz is the tensor's principal value of largest size. A coupling is the size of eQVzz/h, for the isotope's tabulated quadrupole moment Q (Stone, IAEA, INDC(NDS)-0833, 2021). A site's number counts its element's sites in the structure's order.", "Our tests had no ²H. Where water or a CH₃, NH₃ or NH₄ group turns, a measured coupling is an average, and can be far smaller.", "Any hyperfine field from the 4f moments of Nd is left out.", "The remaining notes are on the crystal's structure and ground state.", "Nd is calculated as trivalent, with its 4f electrons held in the core, so their moment and levels are left out. Its PAW file is pslibrary's, regenerated with an added f projector that was set by agreement with VASP.", "The gap in r²SCAN+rVV10 is usually too narrow, but the 4f levels that are left out, above all Pr's and Tb's, can really lie inside a wide gap, and make the real one narrower still."], "caution": "Some of these results are doubtful; see the notes after them.", "values": {"sites": {"Nd": {"Vzz_1e21_V_per_m2": null}, "H1": {"Vzz_1e21_V_per_m2": 2.64, "asymmetry": 0.06, "isotope": "2H", "quadrupole_coupling_size_MHz": 0.183, "highest_NQR_line_MHz": 0.14}, "H2": {"Vzz_1e21_V_per_m2": 1.6, "asymmetry": 0.15, "isotope": "2H", "quadrupole_coupling_size_MHz": 0.111, "highest_NQR_line_MHz": 0.087}, "H3": {"Vzz_1e21_V_per_m2": 2.67, "asymmetry": 0.03, "isotope": "2H", "quadrupole_coupling_size_MHz": 0.184, "highest_NQR_line_MHz": 0.14}, "H4": {"Vzz_1e21_V_per_m2": 2.64, "asymmetry": 0.01, "isotope": "2H", "quadrupole_coupling_size_MHz": 0.183, "highest_NQR_line_MHz": 0.137}, "H5": {"Vzz_1e21_V_per_m2": 2.71, "asymmetry": 0.03, "isotope": "2H", "quadrupole_coupling_size_MHz": 0.187, "highest_NQR_line_MHz": 0.142}, "H6": {"Vzz_1e21_V_per_m2": 3.45, "asymmetry": 0.14, "isotope": "2H", "quadrupole_coupling_size_MHz": 0.238, "highest_NQR_line_MHz": 0.187}, "H7": {"Vzz_1e21_V_per_m2": 3.55, "asymmetry": 0.13, "isotope": "2H", "quadrupole_coupling_size_MHz": 0.245, "highest_NQR_line_MHz": 0.192}, "C1": {"Vzz_1e21_V_per_m2": 4.08, "asymmetry": 0.67}, "C2": {"Vzz_1e21_V_per_m2": -1.38, "asymmetry": 0.08}, "C3": {"Vzz_1e21_V_per_m2": 4.0, "asymmetry": 0.42}, "C4": {"Vzz_1e21_V_per_m2": -1.06, "asymmetry": 0.89}, "C5": {"Vzz_1e21_V_per_m2": 4.1, "asymmetry": 0.49}, "C6": {"Vzz_1e21_V_per_m2": -1.06, "asymmetry": 0.33}, "C7": {"Vzz_1e21_V_per_m2": -0.87, "asymmetry": 0.53}, "C8": {"Vzz_1e21_V_per_m2": 4.08, "asymmetry": 0.43}, "O1": {"Vzz_1e21_V_per_m2": -12.6, "asymmetry": 0.52, "Vzz_axis": "at 87° to its shortest bond (to C)", "isotope": "17O", "quadrupole_coupling_size_MHz": 7.8, "highest_NQR_line_MHz": 2.23}, "O2": {"Vzz_1e21_V_per_m2": -11.6, "asymmetry": 0.77, "Vzz_axis": "at 88° to its shortest bond (to C)", "isotope": "17O", "quadrupole_coupling_size_MHz": 7.17, "highest_NQR_line_MHz": 1.97}, "O3": {"Vzz_1e21_V_per_m2": 11.6, "asymmetry": 0.14, "Vzz_axis": "at 47° to the line to its nearest atom, an H", "isotope": "17O", "quadrupole_coupling_size_MHz": 7.21, "highest_NQR_line_MHz": 2.15}, "O4": {"Vzz_1e21_V_per_m2": -13.5, "asymmetry": 0.38, "Vzz_axis": "at 88° to its shortest bond (to C)", "isotope": "17O", "quadrupole_coupling_size_MHz": 8.37, "highest_NQR_line_MHz": 2.44}, "O5": {"Vzz_1e21_V_per_m2": -12.7, "asymmetry": 0.72, "Vzz_axis": "at 89° to its shortest bond (to C)", "isotope": "17O", "quadrupole_coupling_size_MHz": 7.84, "highest_NQR_line_MHz": 2.17}, "O6": {"Vzz_1e21_V_per_m2": -13.1, "asymmetry": 0.62, "Vzz_axis": "at 88° to its shortest bond (to C)", "isotope": "17O", "quadrupole_coupling_size_MHz": 8.1, "highest_NQR_line_MHz": 2.28}, "O7": {"Vzz_1e21_V_per_m2": -10.7, "asymmetry": 0.87, "Vzz_axis": "at 89° to its shortest bond (to C)", "isotope": "17O", "quadrupole_coupling_size_MHz": 6.65, "highest_NQR_line_MHz": 1.8}, "O8": {"Vzz_1e21_V_per_m2": -12.0, "asymmetry": 0.63, "Vzz_axis": "at 86° to its shortest bond (to C)", "isotope": "17O", "quadrupole_coupling_size_MHz": 7.41, "highest_NQR_line_MHz": 2.08}, "O9": {"Vzz_1e21_V_per_m2": -13.3, "asymmetry": 0.73, "Vzz_axis": "at 86° to the line to its nearest atom, an H", "isotope": "17O", "quadrupole_coupling_size_MHz": 8.25, "highest_NQR_line_MHz": 2.28}}}, "structure": {"cell": {"a": 7.014, "b": 7.972, "c": 9.227, "alpha": 67.77, "beta": 86.26, "gamma": 83.59}, "sites": [["Nd", "2i", 0.2463, 0.0058, 0.3669], ["H", "2i", 0.0445, 0.6765, 0.2444], ["H", "2i", 0.2355, 0.6988, 0.038], ["H", "2i", 0.253, 0.4578, 0.9045], ["H", "2i", 0.3307, 0.0879, 0.8633], ["H", "2i", 0.3571, 0.4457, 0.5848], ["H", "2i", 0.4205, 0.7712, 0.7249], ["H", "2i", 0.422, 0.358, 0.1704], ["C", "2i", 0.0331, 0.1964, 0.9981], ["C", "2i", 0.0818, 0.2897, 0.8274], ["C", "2i", 0.1126, 0.6455, 0.7027], ["C", "2i", 0.2001, 0.4557, 0.7961], ["C", "2i", 0.2353, 0.1257, 0.6405], ["C", "2i", 0.2558, 0.1968, 0.7667], ["C", "2i", 0.3585, 0.3748, 0.712], ["C", "2i", 0.4383, 0.6578, 0.234], ["O", "2i", 0.0624, 0.3122, 0.2822], ["O", "2i", 0.0754, 0.0967, 0.6047], ["O", "2i", 0.1401, 0.7773, 0.9506], ["O", "2i", 0.1587, 0.102, 0.0896], ["O", "2i", 0.2319, 0.7511, 0.6148], ["O", "2i", 0.3232, 0.7563, 0.2853], ["O", "2i", 0.388, 0.0993, 0.5668], ["O", "2i", 0.3939, 0.5933, 0.1367], ["O", "2i", 0.4678, 0.2288, 0.2166]], "relaxed_in": "r²SCAN+rVV10", "starting_structure": "a measured one from the Crystallography Open Database"}, "ground_state": {"method": "r²SCAN+rVV10", "program": "our DFT code", "energy_above_hull_meV_per_atom": 126, "magnetic_order_without_4f_moments": "none"}, "notes_on_the_results": {"notes": ["In 10²¹ V/m², Vzz comes out as +8.82 (asymmetry 0.91) at Nd. That isn't given as a value, since the 4f electrons are frozen as a round shell, which leaves out their own gradient.", "By Löwdin's projections, O4's p orbital along the axis of Vzz holds 1.82 electrons, and the two across it 1.49 each on average; O6's p orbital along the axis of Vzz holds 1.82 electrons, and the two across it 1.51 each on average; O9's p orbital along the axis of Vzz holds 1.92 electrons, and the two across it 1.57 each on average. These counts move charge from anions to cations, so they compare only between sites with like neighbours, and to about 0.03 electron. In our tests such counts followed large changes of a gradient, but not always those of about 10%.", "Where the asymmetry is near 1, Vzz's sign and axis say little."]}, "run_times": {"this_property": ["Our DFT code, r²SCAN+rVV10 single point with electric field gradients (50 atoms, 96 k-points): 43 s on 16 vCPUs (AMD EPYC).", "Our DFT code, r²SCAN+rVV10 single point (50 atoms, 96 k-points): 58 s on 16 vCPUs (AMD EPYC).", "Together these used 27 vCPU-minutes."]}}